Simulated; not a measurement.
{"formula": "Zr2Pt2InSb", "space_group": "I-42d", "property": "band gap", "method": {"name": "HSE06, without phonons or spin–orbit coupling, but for the values that name the coupling", "program": "dft", "known_error": "In our tests on nine compounds of Pd, Pt or Ir without moments, none an oxide, fluoride or chloride, HSE06 missed the measured gap by 0.3 eV on average, either way."}, "notes": ["The change that spin–orbit coupling makes to the gap is from HSE06 made self-consistent with it."], "structure": {"cell": {"a": 6.374, "c": 12.792}, "sites": [["Zr", "8c", 0, 0, 0.2454], ["Pt", "8d", 0.2548, 0.25, 0.125], ["In", "4a", 0, 0, 0], ["Sb", "4b", 0, 0, 0.5]], "relaxed_in": "r²SCAN", "starting_structure": "a calculated one from the Open Quantum Materials Database"}, "values": {"band_gap_eV": 1.27, "gap_type": "direct", "valence_top_at": "Γ", "conduction_bottom_at": "Γ", "least_direct_gap_eV": 1.27, "band_gap_with_spin_orbit_eV": 1.16, "least_direct_gap_with_spin_orbit_eV": 1.16}, "ground_state": {"method": "r²SCAN", "program": "dft", "energy_above_hull_meV_per_atom": 0, "band_gap_eV": 1.09, "band_gap_with_spin_orbit_eV": 0.97, "magnetic_order": "none"}, "run_times": {"this_property": ["HSE06 single point with band energies, 2 runs (12 atoms): 25 s (16 k-points, bands at 1 k-point) and 79 s (75 k-points, bands at 5 k-points) on 16 vCPUs (AMD EPYC).", "HSE06+SOC single point with band energies (12 atoms, 16 k-points, bands at 1 k-point): 1.8 min on 32 vCPUs (AMD EPYC).", "Together these used 84 vCPU-minutes."]}}